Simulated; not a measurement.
{"formula": "Co2MnGe0.75Sn0.25", "space_group": "Fm-3m", "property": "random alloy", "of": {"alloy": "Co2MnGe1-xSnx", "x": 0.25}, "method": {"name": "r²SCAN on a special quasirandom cell of 64 atoms, at 0 K and without the entropy of mixing", "program": "The DFT code, and icet 4.0 for the arrangement", "known_error": "We have no test on such alloys, and in our tests on eight alloys of two metals, the mixing energy missed the measured or fitted one by 17 meV per atom on average, and by 48 in Cu–Au."}, "notes": ["In our tests on metals, r²SCAN made strong magnets' moments 14% too large on average, and gave moments to many that have no magnetic order, which can also shift a mixing energy.", "The cell holds only 4 Sn atoms, so it is a rough stand-in for a random alloy.", "The distances are means over each shared site's 8 nearest atoms.", "r²SCAN puts the magnetic metals Cr, Fe and Co too low in energy beside many of their compounds, so one that has been made can seem unstable, most of all where that element is among its competing phases. In our tests, the formation energies of CoSb, Co₂P, Zr₂Co, HfCo₂, FeGe, FeSi and Cr₃Si lay about 0.1 to 0.2 eV per atom above measured ones, but those of Pt's alloys with Cr or Fe (CrPt₃, FePt, FePt₃ and Fe₃Pt) lay about as far below. r²SCAN puts grey tin, the reference for Sn, about 0.1 eV per atom too far below white tin, the metal (against the real difference in Mehl et al., arXiv:2010.07168). So a metal's formation energy can be about 0.1 eV too high for each Sn atom, as our fit to measured intermetallics also finds, with a wide scatter. That changes its energy above the hull only where elemental Sn is a competing phase."], "structure": {"cell": {"a": 5.754}, "sites": [["Co", "8c", 0.25, 0.25, 0.25], ["Mn", "4a", 0, 0, 0], [{"Ge": 0.75, "Sn": 0.25}, "4b", 0.5, 0.5, 0.5]], "relaxed_in": "r²SCAN", "starting_structure": "one between the relaxed Co2MnGe and Co2MnSn, both begun in the structure of Co2MnGe, which is a calculated one from the Materials Project"}, "values": {"mixing_energy_meV_per_atom": 11.9, "interaction_parameter_eV_per_shared_site": 0.254, "formation_energy_eV_per_atom": -0.225, "net_spin_moment_μB_per_atom": 1.26, "mean_sizes_of_spin_moments_in_atomic_spheres_μB": {"Co": 1.04, "Mn": 3.21, "Sn": 0.05}, "density_g_per_cm3": 8.96, "volume_Å3_per_atom": 11.91, "volume_above_vegards_law_percent": 0.1, "mean_nearest_neighbour_distances_Å": {"Co–Ge": 2.47, "Co–Sn": 2.55}}, "ground_state": {"method": "r²SCAN", "program": "dft", "energy_above_hull_meV_per_atom": 12}, "notes_on_the_results": {"notes": ["The mixing energy takes the end members on the cell's own k-points, and would be 11.7 meV per atom with them on their usual meshes. In our tests on small cells of metals, the k-points left errors of up to 4 meV per atom in the mixing energy.", "The cell's spins were started in the ferromagnetic order that was found for Co2MnGe, but any on Sn as they lie in Co2MnSn. No other start was tried, so a lower state may exist, and a real alloy's spins may be disordered. The mixing energy is taken from each end member's own lowest state, which for Co2MnSn is ferromagnetic.", "The structure is the supercell's average, in Co2MnGe's symmetry, and the atoms lie up to 0.10 Å from its sites. A learned potential took the relaxation's first steps, and DFT finished it.", "The formation energy is relative to ferromagnetic fcc Co (lower in r²SCAN than its usual form), antiferromagnetic δ-Mn (lower in r²SCAN than its usual form), diamond Ge and grey Sn."]}, "run_times": {"this_property": ["r²SCAN single point, 7 runs (spin-polarised): from 5 s (4 atoms, 6×6×6 k-mesh) to 22 s (8 atoms, 512 k-points, light settings) on 4 vCPUs, summing to 79 s.", "r²SCAN relaxation, 2 runs (spin-polarised): 7 s (4 atoms, 9×9×9 k-mesh, 5 steps) and 19 s (8 atoms, 392 k-points, 8 steps) on 4 vCPUs (AMD EPYC).", "r²SCAN relaxation, 2 runs (spin-polarised): 7 s (8 atoms, 500 k-points, 5 steps) and 8 s (4 atoms, 17×17×17 k-mesh, 4 steps) on 16 vCPUs (AMD EPYC).", "r²SCAN single point, 3 runs (spin-polarised, light settings): from 15 s (4 atoms, 1,024 k-points) to 3.6 min (8 atoms, 512 k-points) on 4 vCPUs (Intel Xeon), summing to 4.5 min.", "r²SCAN single point with band energies (4 atoms, 17×17×17 k-mesh, bands at 145 k-points, spin-polarised): 3 s on one H100 GPU.", "r²SCAN single point with band energies (4 atoms, 17×17×17 k-mesh, bands at 5 k-points, spin-polarised): 8 s on 4 vCPUs (AMD EPYC 9R45).", "The learned potential PET-OMat, first guess at the structure, which DFT may not use (4 atoms): 10 s on 4 vCPUs (AMD EPYC).", "r²SCAN single point, 11 runs (spin-polarised): from 5 s (4 atoms, 6×6×6 k-mesh) to 19 s (8 atoms, 864 k-points) on 4 vCPUs (AMD EPYC), summing to 2.0 min.", "r²SCAN single point, 3 runs (spin-polarised): from 13 s (16 atoms, 256 k-points, light settings) to 8.4 min (64 atoms, 5×5×5 k-mesh) on 16 vCPUs (AMD EPYC), summing to 8.8 min.", "r²SCAN relaxation (4 atoms, 9×9×9 k-mesh, spin-polarised, 4 steps): 9 s on 4 vCPUs (AMD EPYC).", "r²SCAN relaxation, 5 runs (spin-polarised): from 9 s (4 atoms, 16×16×16 k-mesh, 4 steps) to 9.2 min (64 atoms, 4×4×4 k-mesh, 4 steps) on 16 vCPUs (AMD EPYC), summing to 10 min.", "r²SCAN single point with band energies (4 atoms, 16×16×16 k-mesh, bands at 145 k-points, spin-polarised): 18 s on 4 vCPUs (AMD EPYC).", "The learned potential PET-OMat, relaxations of the shaken end members, with the choice of their supercell (64 atoms): 24 s on 4 vCPUs (AMD EPYC).", "icet and the learned potential PET-OMat, search for a special quasirandom structure, and its relaxation to start DFT from (64 atoms): 22 s on 4 vCPUs (AMD EPYC).", "Together these used 5.8 vCPU-hours and 3 s of an H100.", "Its runs, timed or not, include those on its pure end members."]}}